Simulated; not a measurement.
{"formula": "Ba4MgIn2", "space_group": "R-3m", "property": "plasma frequency and Fermi velocity", "method": {"name": "r²SCAN", "program": "The DFT code and BoltzTraP2 26.3.1", "known_error": "In our tests on 28 metals, its plasma frequencies missed the measured ones by 13% in the median and were mostly too high, most of all in the magnets Fe and FeSn, at 1.7 and 2.6 times the measured."}, "notes": ["BoltzTraP2 interpolated the bands from 512 irreducible k-points. The sums over the Fermi surface are at 300 K, without spin–orbit coupling. The plasma frequency is Drude's, unscreened. All electrons are taken to have one mean free path λ, which isn't calculated. Correlations that make electrons heavier are left out."], "structure": {"cell": {"a": 6.035, "c": 29.458}, "sites": [["Ba", "6c", 0, 0, 0.1263], ["Ba", "6c", 0, 0, 0.3773], ["Mg", "3a", 0, 0, 0], ["In", "6c", 0, 0, 0.2532]], "relaxed_in": "r²SCAN", "starting_structure": "a calculated one from the Alexandria database"}, "values": {"plasma_frequency_eV": 1.87, "rms_fermi_velocity_1e5_m_per_s": 2.45, "resistivity_times_mean_free_path_1e-16_ohm_m2": 36.8, "lowest_plasma_frequency_eV": 1.73, "highest_plasma_frequency_eV": 1.94, "resistivity_times_mean_free_path_along_best_axis_1e-16_ohm_m2": 34.5, "resistivity_times_mean_free_path_along_worst_axis_1e-16_ohm_m2": 42.5}, "ground_state": {"method": "r²SCAN", "program": "dft", "energy_above_hull_meV_per_atom": 71, "magnetic_order": "none"}, "notes_on_the_results": {"notes": ["The plasma frequency is 1.94 eV in the ab plane and 1.73 along c, with a root mean square of 1.87. On their own k-mesh, these sums have 0.99 states per eV and atom at the Fermi level.", "The resistivity times λ is 34.5 × 10⁻¹⁶ Ω m² in the ab plane and 42.5 along c, with a harmonic mean of 36.8."]}, "run_times": {"this_property": ["r²SCAN single point with band energies (7 atoms, 196 k-points, bands at 35 k-points): 16 s on 4 vCPUs (AMD EPYC).", "r²SCAN single point with band energies, 6 runs (7 atoms, 196 k-points): from 6 s (bands at 98 k-points) to 18 s (bands at 512 k-points) on 16 vCPUs (AMD EPYC), summing to 79 s.", "BoltzTraP2, band interpolation and Boltzmann transport, 4 runs (7 atoms, 6 bands): from 3 s (35 irreducible k-points) to 4 s (512 irreducible k-points) on 4 vCPUs (AMD EPYC), summing to 14 s.", "Together these used 23 vCPU-minutes."]}}